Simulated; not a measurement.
{"material": "amorphous Ga₀.₉Sn₀.₁O₁.₅₅ on 4H-SiC", "family": "amorphous insulators on GaN and silicon carbide", "design": {"channel": "4H-SiC", "host": "Ga", "guest": "Sn", "share": 0.1, "nitrogen": 0}, "what": "one periodic stack of amorphous Ga₀.₉Sn₀.₁O₁.₅₅ and 4H-SiC(0001), with two interfaces", "formula": "Ga40Sn4C120H24O80Si120", "method": "Quenched from the melt with the learned potential PET-MAD, and partly relaxed in r²SCAN with the channel's inner planes held. The barriers use this stack's line-up, HSE06 edges for the channel, and dielectric-dependent PBE0 edges for the vibrating glass. The channel is two mirrored halves, whose backs are capped with hydrogen and face each other across a gap.", "check_against_measurements": {"summary": "Barriers for holes were compared with 18 photoemission values from three groups, mostly of simple oxides on GaN. A change of insulator within one group's values was 0.63 eV off, against 1.03 eV for predicting no change, but among the metal oxides alone it was hardly better than predicting no change. Barriers for electrons failed the same check (1.6 eV off, no better than no change), and oxynitrides, the interface's own dipole and the other properties are unchecked.", "properties": {"barrier for holes": {"bar": "missed, with an error in a change of 0.63 eV, where 0.5 was allowed and predicting no change gives 1.03", "least_change_taken_as_resolved": "0.65 eV"}}, "failed": {"barrier for electrons": "an error in a change of 1.63 eV, against a bar of 0.50 and 1.60 for predicting no change"}}, "known_limit": "Against 12 measured cases on GaN and SiC, ten of this method's conduction edges were within about 0.8 eV, as often high as low. MgO's was about 3 eV too low, and that of an oxide of Al and Ti 1.5 eV too high. So a change in the barrier for electrons between insulators was no better than predicting none.", "caveats": ["By our own rule, a cell is partly crystallised if its cations' strongest Bragg peak is over half a perfect crystal's. Glassy ones have 0.15 to 0.4 of it, and some lie between.", "The hybrid's gaps of these glasses can miss those of real films by about 2 eV either way. Silica's is 9.9 eV against a measured 8.9 (Afanas'ev and Stesmans, 2000), and MgO's barriers on GaN are 2.3 eV for holes and 0.1 for electrons, against a measured 1.2 and 2.8 (Supardan and colleagues, 2019)."], "quench_ps": 13.8, "partly_crystallised": false, "strongest_bragg_peak_of_the_cations": 0.339, "barriers_ev": {"electrons": -1.963, "holes": 3.165}, "r2scan_gap_at_one_k_point_ev": 0.883, "largest_force_left_ev_angstrom": 0.11, "structure_from_learned_potential": {"lattice_angstrom": [[9.228, 5.328, 0.0], [-9.228, 5.328, 0.0], [0.0, 0.0, 45.412]], "sites_fractional": [["Si", 0.9988, 0.499, 0.6038], ["Si", 0.1654, 0.8368, 0.6042], ["Si", 0.9998, 0.0039, 0.6029], ["Si", 0.1698, 0.339, 0.604], ["Si", 0.3345, 0.6714, 0.6046], ["Si", 0.3368, 0.1725, 0.6049], ["Si", 0.5012, 0.5062, 0.6035], ["Si", 0.6663, 0.8375, 0.6032], ["Si", 0.5019, 0.0038, 0.604], ["Si", 0.667, 0.3396, 0.6042], ["Si", 0.8332, 0.6698, 0.6021], ["Si", 0.8381, 0.1718, 0.6041], ["C", 0.1654, 0.6682, 0.5907], ["C", 0.3341, 0.0035, 0.5904], ["C", 0.1685, 0.1701, 0.5903], ["C", 0.3353, 0.5049, 0.5897], ["C", 0.5005, 0.8367, 0.5895], ["C", 0.5017, 0.3386, 0.5898], ["C", 0.6672, 0.671, 0.5894], ["C", 0.8332, 0.0038, 0.5895], ["C", 0.67, 0.1729, 0.5908], ["C", 0.8342, 0.5028, 0.5897], ["C", 0.9995, 0.8368, 0.5892], ["C", 0.002, 0.3363, 0.5893], ["Si", 0.1663, 0.6666, 0.5487], ["Si", 0.3334, 0.0005, 0.5487], ["Si", 0.1671, 0.1673, 0.5486], ["Si", 0.3337, 0.5009, 0.5484], ["Si", 0.4998, 0.8336, 0.5483], ["Si", 0.5, 0.3339, 0.5484], ["Si", 0.6665, 0.6674, 0.548], ["Si", 0.8331, 0.0007, 0.5481], ["Si", 0.6673, 0.1679, 0.5487], ["Si", 0.8333, 0.5001, 0.5481], ["Si", 0.0002, 0.8341, 0.548], ["Si", 0.0003, 0.3338, 0.5481], ["C", 0.1667, 0.5, 0.5343], ["C", 0.3333, 0.8333, 0.5343], ["C", 0.1667, 1.0, 0.5343], ["C", 0.3333, 0.3333, 0.5343], ["C", 0.5, 0.6667, 0.5343], ["C", 0.5, 0.1667, 0.5343], ["C", 0.6667, 0.5, 0.5343], ["C", 0.8333, 0.8333, 0.5343], ["C", 0.6667, 1.0, 0.5343], ["C", 0.8333, 0.3333, 0.5343], ["C", 0.0, 0.6667, 0.5343], ["C", 0.0, 0.1667, 0.5343], ["Si", 0.1667, 0.5, 0.4926], ["Si", 0.3333, 0.8333, 0.4926], ["Si", 0.1667, 1.0, 0.4926], ["Si", 0.3333, 0.3333, 0.4926], ["Si", 0.5, 0.6667, 0.4926], ["Si", 0.5, 0.1667, 0.4926], ["Si", 0.6667, 0.5, 0.4926], ["Si", 0.8333, 0.8333, 0.4926], ["Si", 0.6667, 1.0, 0.4926], ["Si", 0.8333, 0.3333, 0.4926], ["Si", 0.0, 0.6667, 0.4926], ["Si", 0.0, 0.1667, 0.4926], ["C", 0.1667, 0.6667, 0.4787], ["C", 0.3333, 0.0, 0.4787], ["C", 0.1667, 0.1667, 0.4787], ["C", 0.3333, 0.5, 0.4787], ["C", 0.5, 0.8333, 0.4787], ["C", 0.5, 0.3333, 0.4787], ["C", 0.6667, 0.6667, 0.4787], ["C", 0.8333, 0.0, 0.4787], ["C", 0.6667, 0.1667, 0.4787], ["C", 0.8333, 0.5, 0.4787], ["C", 0.0, 0.8333, 0.4787], ["C", 0.0, 0.3333, 0.4787], ["Si", 0.1667, 0.6667, 0.4371], ["Si", 0.3333, 0.0, 0.4371], ["Si", 0.1667, 0.1667, 0.4371], ["Si", 0.3333, 0.5, 0.4371], ["Si", 0.5, 0.8333, 0.4371], ["Si", 0.5, 0.3333, 0.4371], ["Si", 0.6667, 0.6667, 0.4371], ["Si", 0.8333, 0.0, 0.4371], ["Si", 0.6667, 0.1667, 0.4371], ["Si", 0.8333, 0.5, 0.4371], ["Si", 0.0, 0.8333, 0.4371], ["Si", 0.0, 0.3333, 0.4371], ["C", 1.0, 0.5, 0.4234], ["C", 0.1667, 0.8333, 0.4234], ["C", 0.0, 0.0, 0.4234], ["C", 0.1667, 0.3333, 0.4234], ["C", 0.3333, 0.6667, 0.4234], ["C", 0.3333, 0.1667, 0.4234], ["C", 0.5, 0.5, 0.4234], ["C", 0.6667, 0.8333, 0.4234], ["C", 0.5, 1.0, 0.4234], ["C", 0.6667, 0.3333, 0.4234], ["C", 0.8333, 0.6667, 0.4234], ["C", 0.8333, 0.1667, 0.4234], ["Si", 1.0, 0.5, 0.3817], ["Si", 0.1667, 0.8333, 0.3817], ["Si", 0.0, 0.0, 0.3817], ["Si", 0.1667, 0.3333, 0.3817], ["Si", 0.3333, 0.6667, 0.3817], ["Si", 0.3333, 0.1667, 0.3817], ["Si", 0.5, 0.5, 0.3817], ["Si", 0.6667, 0.8333, 0.3817], ["Si", 0.5, 1.0, 0.3817], ["Si", 0.6667, 0.3333, 0.3817], ["Si", 0.8333, 0.6667, 0.3817], ["Si", 0.8333, 0.1667, 0.3817], ["C", 0.1667, 0.6667, 0.3678], ["C", 0.3333, 0.0, 0.3678], ["C", 0.1667, 0.1667, 0.3678], ["C", 0.3333, 0.5, 0.3678], ["C", 0.5, 0.8333, 0.3678], ["C", 0.5, 0.3333, 0.3678], ["C", 0.6667, 0.6667, 0.3678], ["C", 0.8333, 0.0, 0.3678], ["C", 0.6667, 0.1667, 0.3678], ["C", 0.8333, 0.5, 0.3678], ["C", 0.0, 0.8333, 0.3678], ["C", 0.0, 0.3333, 0.3678], ["H", 0.1667, 0.6667, 0.3442], ["H", 0.3333, 0.0, 0.3442], ["H", 0.1667, 0.1667, 0.3442], ["H", 0.3333, 0.5, 0.3442], ["H", 0.5, 0.8333, 0.3442], ["H", 0.5, 0.3333, 0.3442], ["H", 0.6667, 0.6667, 0.3442], ["H", 0.8333, 0.0, 0.3442], ["H", 0.6667, 0.1667, 0.3442], ["H", 0.8333, 0.5, 0.3442], ["H", 0.0, 0.8333, 0.3442], ["H", 0.0, 0.3333, 0.3442], ["Si", 0.0, 0.5058, 0.0], ["Si", 0.1661, 0.8353, 0.0015], ["Si", 0.9966, 0.0018, 0.999], ["Si", 0.1623, 0.338, 0.997], ["Si", 0.331, 0.6697, 0.9984], ["Si", 0.334, 0.1692, 0.9997], ["Si", 0.4966, 0.4988, 0.9987], ["Si", 0.665, 0.8334, 1.0], ["Si", 0.5003, 0.0009, 0.0011], ["Si", 0.6669, 0.3336, 0.0013], ["Si", 0.8307, 0.6653, 0.9986], ["Si", 0.8339, 0.1682, 0.0014], ["C", 0.1658, 0.6687, 0.0144], ["C", 0.3335, 0.0029, 0.0142], ["C", 0.1665, 0.1707, 0.012], ["C", 0.3308, 0.5017, 0.0124], ["C", 0.4981, 0.8336, 0.0137], ["C", 0.4993, 0.3339, 0.0139], ["C", 0.6644, 0.6655, 0.0132], ["C", 0.8319, 0.0009, 0.0146], ["C", 0.666, 0.1667, 0.0146], ["C", 0.8325, 0.5009, 0.0141], ["C", 0.9977, 0.8343, 0.0132], ["C", 0.9992, 0.3375, 0.0136], ["Si", 0.1665, 0.6665, 0.0555], ["Si", 0.3333, 0.0006, 0.0556], ["Si", 0.1666, 0.1679, 0.0544], ["Si", 0.3327, 0.5004, 0.0543], ["Si", 0.4994, 0.8328, 0.0552], ["Si", 0.4996, 0.3337, 0.0553], ["Si", 0.6664, 0.6663, 0.0548], ["Si", 0.833, 0.9999, 0.0555], ["Si", 0.6664, 0.1664, 0.0558], ["Si", 0.8334, 0.5003, 0.0554], ["Si", 0.999, 0.8333, 0.0549], ["Si", 0.0004, 0.3343, 0.0551], ["C", 0.1667, 0.5, 0.0692], ["C", 0.3333, 0.8333, 0.0692], ["C", 0.1667, 1.0, 0.0692], ["C", 0.3333, 0.3333, 0.0692], ["C", 0.5, 0.6667, 0.0692], ["C", 0.5, 0.1667, 0.0692], ["C", 0.6667, 0.5, 0.0692], ["C", 0.8333, 0.8333, 0.0692], ["C", 0.6667, 1.0, 0.0692], ["C", 0.8333, 0.3333, 0.0692], ["C", 0.0, 0.6667, 0.0692], ["C", 0.0, 0.1667, 0.0692], ["Si", 0.1667, 0.5, 0.1109], ["Si", 0.3333, 0.8333, 0.1109], ["Si", 0.1667, 1.0, 0.1109], ["Si", 0.3333, 0.3333, 0.1109], ["Si", 0.5, 0.6667, 0.1109], ["Si", 0.5, 0.1667, 0.1109], ["Si", 0.6667, 0.5, 0.1109], ["Si", 0.8333, 0.8333, 0.1109], ["Si", 0.6667, 1.0, 0.1109], ["Si", 0.8333, 0.3333, 0.1109], ["Si", 0.0, 0.6667, 0.1109], ["Si", 0.0, 0.1667, 0.1109], ["C", 0.1667, 0.6667, 0.1248], ["C", 0.3333, 0.0, 0.1248], ["C", 0.1667, 0.1667, 0.1248], ["C", 0.3333, 0.5, 0.1248], ["C", 0.5, 0.8333, 0.1248], ["C", 0.5, 0.3333, 0.1248], ["C", 0.6667, 0.6667, 0.1248], ["C", 0.8333, 0.0, 0.1248], ["C", 0.6667, 0.1667, 0.1248], ["C", 0.8333, 0.5, 0.1248], ["C", 0.0, 0.8333, 0.1248], ["C", 0.0, 0.3333, 0.1248], ["Si", 0.1667, 0.6667, 0.1663], ["Si", 0.3333, 0.0, 0.1663], ["Si", 0.1667, 0.1667, 0.1663], ["Si", 0.3333, 0.5, 0.1663], ["Si", 0.5, 0.8333, 0.1663], ["Si", 0.5, 0.3333, 0.1663], ["Si", 0.6667, 0.6667, 0.1663], ["Si", 0.8333, 0.0, 0.1663], ["Si", 0.6667, 0.1667, 0.1663], ["Si", 0.8333, 0.5, 0.1663], ["Si", 0.0, 0.8333, 0.1663], ["Si", 0.0, 0.3333, 0.1663], ["C", 1.0, 0.5, 0.1801], ["C", 0.1667, 0.8333, 0.1801], ["C", 0.0, 0.0, 0.1801], ["C", 0.1667, 0.3333, 0.1801], ["C", 0.3333, 0.6667, 0.1801], ["C", 0.3333, 0.1667, 0.1801], ["C", 0.5, 0.5, 0.1801], ["C", 0.6667, 0.8333, 0.1801], ["C", 0.5, 1.0, 0.1801], ["C", 0.6667, 0.3333, 0.1801], ["C", 0.8333, 0.6667, 0.1801], ["C", 0.8333, 0.1667, 0.1801], ["Si", 1.0, 0.5, 0.2218], ["Si", 0.1667, 0.8333, 0.2218], ["Si", 0.0, 0.0, 0.2218], ["Si", 0.1667, 0.3333, 0.2218], ["Si", 0.3333, 0.6667, 0.2218], ["Si", 0.3333, 0.1667, 0.2218], ["Si", 0.5, 0.5, 0.2218], ["Si", 0.6667, 0.8333, 0.2218], ["Si", 0.5, 1.0, 0.2218], ["Si", 0.6667, 0.3333, 0.2218], ["Si", 0.8333, 0.6667, 0.2218], ["Si", 0.8333, 0.1667, 0.2218], ["C", 0.1667, 0.6667, 0.2357], ["C", 0.3333, 0.0, 0.2357], ["C", 0.1667, 0.1667, 0.2357], ["C", 0.3333, 0.5, 0.2357], ["C", 0.5, 0.8333, 0.2357], ["C", 0.5, 0.3333, 0.2357], ["C", 0.6667, 0.6667, 0.2357], ["C", 0.8333, 0.0, 0.2357], ["C", 0.6667, 0.1667, 0.2357], ["C", 0.8333, 0.5, 0.2357], ["C", 0.0, 0.8333, 0.2357], ["C", 0.0, 0.3333, 0.2357], ["H", 0.1667, 0.6667, 0.2592], ["H", 0.3333, 0.0, 0.2592], ["H", 0.1667, 0.1667, 0.2592], ["H", 0.3333, 0.5, 0.2592], ["H", 0.5, 0.8333, 0.2592], ["H", 0.5, 0.3333, 0.2592], ["H", 0.6667, 0.6667, 0.2592], ["H", 0.8333, 0.0, 0.2592], ["H", 0.6667, 0.1667, 0.2592], ["H", 0.8333, 0.5, 0.2592], ["H", 0.0, 0.8333, 0.2592], ["H", 0.0, 0.3333, 0.2592], ["O", 0.8586, 0.174, 0.6404], ["Sn", 0.2582, 0.9451, 0.7226], ["O", 0.8624, 0.4644, 0.8574], ["Ga", 0.2221, 0.6482, 0.7712], ["O", 0.0341, 0.2389, 0.902], ["O", 0.6393, 0.4335, 0.916], ["Ga", 0.8295, 0.0115, 0.6639], ["Ga", 0.4314, 0.189, 0.8831], ["O", 0.3543, 0.1517, 0.8015], ["Ga", 0.7853, 0.0918, 0.7268], ["Ga", 0.356, 0.9763, 0.7912], ["O", 0.9841, 0.0034, 0.9638], ["Ga", 0.8513, 0.3095, 0.8362], ["Ga", 0.3265, 0.6892, 0.6787], ["O", 0.3213, 0.6793, 0.963], ["O", 0.7465, 0.1389, 0.8581], ["O", 0.846, 0.3501, 0.9209], ["Ga", 0.6719, 0.565, 0.7714], ["Ga", 0.6682, 0.3084, 0.7176], ["Ga", 0.4974, 0.4544, 0.7193], ["O", 0.3514, 0.1898, 0.6404], ["O", 0.8358, 0.7646, 0.7722], ["O", 0.2033, 0.1109, 0.741], ["Ga", 0.8194, 0.5098, 0.9383], ["O", 0.4515, 0.9183, 0.8172], ["Ga", 0.2053, 0.1549, 0.78], ["O", 0.5026, 0.0133, 0.9643], ["O", 0.8433, 0.9645, 0.8516], ["O", 0.6733, 0.8403, 0.6396], ["Sn", 0.6764, 0.1677, 0.9378], ["O", 0.0715, 0.49, 0.7503], ["Ga", 0.209, 0.2995, 0.8822], ["O", 0.8815, 0.9245, 0.9068], ["Ga", 0.9916, 0.7296, 0.7721], ["O", 0.8291, 0.6511, 0.9632], ["O", 0.987, 0.9966, 0.6393], ["O", 0.3411, 0.038, 0.8593], ["O", 0.3584, 0.8752, 0.6929], ["O", 0.0367, 0.8705, 0.861], ["O", 0.3444, 0.3304, 0.6959], ["O", 0.1976, 0.7085, 0.859], ["O", 0.7388, 0.2249, 0.7444], ["O", 0.0042, 0.1867, 0.6893], ["O", 0.7262, 0.0336, 0.9163], ["O", 0.0517, 0.3912, 0.8509], ["Ga", 0.1617, 0.1709, 0.7037], ["Ga", 0.8541, 0.951, 0.7722], ["Ga", 0.8611, 0.079, 0.8861], ["O", 0.7103, 0.905, 0.741], ["Sn", 0.6624, 0.9617, 0.8318], ["O", 0.833, 0.1692, 0.9651], ["Ga", 0.7821, 0.3403, 0.7775], ["O", 0.0061, 0.5238, 0.9631], ["Ga", 0.5274, 0.0378, 0.6771], ["O", 0.3469, 0.1661, 0.9626], ["O", 0.1287, 0.5378, 0.9118], ["O", 0.5242, 0.7515, 0.8432], ["O", 0.975, 0.4722, 0.6402], ["O", 0.5199, 0.1965, 0.6921], ["O", 0.3395, 0.6783, 0.6397], ["O", 0.512, 0.0054, 0.6389], ["Ga", 0.3366, 0.9985, 0.9433], ["Ga", 0.8188, 0.9548, 0.9428], ["O", 0.7581, 0.0153, 0.7948], ["O", 0.8444, 0.4022, 0.6976], ["Ga", 0.026, 0.0101, 0.8374], ["O", 0.1535, 0.2009, 0.8462], ["O", 0.1722, 0.7857, 0.791], ["O", 0.5488, 0.3398, 0.8585], ["O", 0.7003, 0.0477, 0.6901], ["Ga", 0.7231, 0.4812, 0.8789], ["O", 0.5659, 0.4959, 0.8085], ["Ga", 0.637, 0.6816, 0.6671], ["O", 0.1908, 0.3192, 0.7878], ["Ga", 0.2048, 0.8726, 0.8752], ["O", 0.1727, 0.35, 0.6393], ["O", 0.4909, 0.1369, 0.9173], ["O", 0.8314, 0.6651, 0.6388], ["Ga", 0.0404, 0.3527, 0.6639], ["O", 0.1512, 0.8376, 0.6395], ["O", 0.4858, 0.4801, 0.9633], ["Ga", 0.5308, 0.7514, 0.7333], ["O", 0.09, 0.7459, 0.7362], ["O", 0.1826, 0.8424, 0.9654], ["O", 0.8378, 0.5349, 0.7746], ["O", 0.3667, 0.7403, 0.7461], ["O", 0.1448, 0.3442, 0.9614], ["Ga", 0.5229, 0.3045, 0.8183], ["O", 0.6639, 0.8362, 0.9646], ["Ga", 0.3404, 0.7316, 0.8332], ["Ga", 0.0254, 0.5649, 0.7128], ["O", 0.9062, 0.6314, 0.9022], ["O", 0.7047, 0.6395, 0.8661], ["O", 0.9659, 0.6618, 0.6855], ["O", 0.8204, 0.843, 0.6832], ["O", 0.6678, 0.3596, 0.641], ["O", 0.6708, 0.3295, 0.9649], ["O", 0.4942, 0.6897, 0.6933], ["O", 0.9284, 0.3307, 0.7978], ["Ga", 0.1941, 0.3948, 0.8262], ["O", 0.2437, 0.8528, 0.9142], ["O", 0.2609, 0.5822, 0.8066], ["O", 0.594, 0.3875, 0.7447], ["O", 0.1524, 0.9953, 0.6916], ["O", 0.4059, 0.0202, 0.7531], ["O", 0.5379, 0.5912, 0.7482], ["Ga", 0.0237, 0.3594, 0.9343], ["O", 0.3358, 0.2693, 0.9047], ["O", 0.5121, 0.5156, 0.6399], ["O", 0.0356, 0.0027, 0.7964], ["O", 0.6678, 0.2656, 0.8102], ["O", 0.3417, 0.4657, 0.856], ["O", 0.6276, 0.5082, 0.6871], ["Ga", 0.0461, 0.5336, 0.8755], ["Ga", 0.4847, 0.3397, 0.6629], ["Ga", 0.8342, 0.503, 0.6622], ["O", 0.9537, 0.1392, 0.7492], ["Ga", 0.8756, 0.7778, 0.8865], ["O", 0.149, 0.5273, 0.6896], ["Ga", 0.466, 0.342, 0.9381], ["Ga", 0.5375, 0.5807, 0.8445], ["Sn", 0.9985, 0.841, 0.6648], ["Ga", 0.0365, 0.3161, 0.7675], ["Ga", 0.1814, 0.6852, 0.9407]]}, "structure_after_r2scan": {"lattice_angstrom": [[9.228, 5.328, 0.0], [-9.228, 5.328, 0.0], [0.0, 0.0, 45.412]], "sites_fractional": [["Si", 0.9972, 0.4959, 0.6039], ["Si", 0.1658, 0.8334, 0.604], ["Si", 0.0003, 0.0003, 0.6028], ["Si", 0.169, 0.3355, 0.6041], ["Si", 0.3343, 0.6681, 0.6045], ["Si", 0.3353, 0.1687, 0.6044], ["Si", 0.5007, 0.504, 0.6024], ["Si", 0.6658, 0.834, 0.6025], ["Si", 0.5022, 0.0009, 0.604], ["Si", 0.6656, 0.335, 0.6039], ["Si", 0.8326, 0.6661, 0.6021], ["Si", 0.8385, 0.1691, 0.6039], ["C", 0.1651, 0.6652, 0.5909], ["C", 0.3342, 0.0008, 0.5906], ["C", 0.1675, 0.1672, 0.5904], ["C", 0.3341, 0.5017, 0.5897], ["C", 0.4999, 0.8339, 0.5896], ["C", 0.5006, 0.3355, 0.5897], ["C", 0.6674, 0.6684, 0.5891], ["C", 0.8335, 0.0011, 0.5897], ["C", 0.67, 0.1697, 0.5908], ["C", 0.8331, 0.4997, 0.5898], ["C", 0.9994, 0.8335, 0.5894], ["C", 0.0019, 0.3341, 0.5895], ["Si", 0.1663, 0.6661, 0.5487], ["Si", 0.3333, 0.0, 0.5486], ["Si", 0.1669, 0.1668, 0.5484], ["Si", 0.3332, 0.5002, 0.5482], ["Si", 0.4996, 0.8332, 0.5482], ["Si", 0.4999, 0.3334, 0.5481], ["Si", 0.6666, 0.6669, 0.5477], ["Si", 0.8332, 0.0004, 0.548], ["Si", 0.6675, 0.1675, 0.5485], ["Si", 0.8333, 0.4996, 0.548], ["Si", 1.0, 0.8334, 0.5479], ["Si", 0.0004, 0.3335, 0.5481], ["C", 0.1667, 0.5, 0.5343], ["C", 0.3333, 0.8333, 0.5343], ["C", 0.1667, 1.0, 0.5343], ["C", 0.3333, 0.3333, 0.5343], ["C", 0.5, 0.6667, 0.5343], ["C", 0.5, 0.1667, 0.5343], ["C", 0.6667, 0.5, 0.5343], ["C", 0.8333, 0.8333, 0.5343], ["C", 0.6667, 1.0, 0.5343], ["C", 0.8333, 0.3333, 0.5343], ["C", 0.0, 0.6667, 0.5343], ["C", 0.0, 0.1667, 0.5343], ["Si", 0.1667, 0.5, 0.4926], ["Si", 0.3333, 0.8333, 0.4926], ["Si", 0.1667, 1.0, 0.4926], ["Si", 0.3333, 0.3333, 0.4926], ["Si", 0.5, 0.6667, 0.4926], ["Si", 0.5, 0.1667, 0.4926], ["Si", 0.6667, 0.5, 0.4926], ["Si", 0.8333, 0.8333, 0.4926], ["Si", 0.6667, 1.0, 0.4926], ["Si", 0.8333, 0.3333, 0.4926], ["Si", 0.0, 0.6667, 0.4926], ["Si", 0.0, 0.1667, 0.4926], ["C", 0.1667, 0.6667, 0.4787], ["C", 0.3333, 0.0, 0.4787], ["C", 0.1667, 0.1667, 0.4787], ["C", 0.3333, 0.5, 0.4787], ["C", 0.5, 0.8333, 0.4787], ["C", 0.5, 0.3333, 0.4787], ["C", 0.6667, 0.6667, 0.4787], ["C", 0.8333, 0.0, 0.4787], ["C", 0.6667, 0.1667, 0.4787], ["C", 0.8333, 0.5, 0.4787], ["C", 0.0, 0.8333, 0.4787], ["C", 0.0, 0.3333, 0.4787], ["Si", 0.1667, 0.6667, 0.4371], ["Si", 0.3333, 0.0, 0.4371], ["Si", 0.1667, 0.1667, 0.4371], ["Si", 0.3333, 0.5, 0.4371], ["Si", 0.5, 0.8333, 0.4371], ["Si", 0.5, 0.3333, 0.4371], ["Si", 0.6667, 0.6667, 0.4371], ["Si", 0.8333, 0.0, 0.4371], ["Si", 0.6667, 0.1667, 0.4371], ["Si", 0.8333, 0.5, 0.4371], ["Si", 0.0, 0.8333, 0.4371], ["Si", 0.0, 0.3333, 0.4371], ["C", 1.0, 0.5, 0.4234], ["C", 0.1667, 0.8333, 0.4234], ["C", 0.0, 0.0, 0.4234], ["C", 0.1667, 0.3333, 0.4234], ["C", 0.3333, 0.6667, 0.4234], ["C", 0.3333, 0.1667, 0.4234], ["C", 0.5, 0.5, 0.4234], ["C", 0.6667, 0.8333, 0.4234], ["C", 0.5, 1.0, 0.4234], ["C", 0.6667, 0.3333, 0.4234], ["C", 0.8333, 0.6667, 0.4234], ["C", 0.8333, 0.1667, 0.4234], ["Si", 1.0, 0.5, 0.3817], ["Si", 0.1667, 0.8333, 0.3817], ["Si", 0.0, 0.0, 0.3817], ["Si", 0.1667, 0.3333, 0.3817], ["Si", 0.3333, 0.6667, 0.3817], ["Si", 0.3333, 0.1667, 0.3817], ["Si", 0.5, 0.5, 0.3817], ["Si", 0.6667, 0.8333, 0.3817], ["Si", 0.5, 1.0, 0.3817], ["Si", 0.6667, 0.3333, 0.3817], ["Si", 0.8333, 0.6667, 0.3817], ["Si", 0.8333, 0.1667, 0.3817], ["C", 0.1667, 0.6667, 0.3678], ["C", 0.3333, 0.0, 0.3678], ["C", 0.1667, 0.1667, 0.3678], ["C", 0.3333, 0.5, 0.3678], ["C", 0.5, 0.8333, 0.3678], ["C", 0.5, 0.3333, 0.3678], ["C", 0.6667, 0.6667, 0.3678], ["C", 0.8333, 0.0, 0.3678], ["C", 0.6667, 0.1667, 0.3678], ["C", 0.8333, 0.5, 0.3678], ["C", 0.0, 0.8333, 0.3678], ["C", 0.0, 0.3333, 0.3678], ["H", 0.1667, 0.6667, 0.3442], ["H", 0.3333, 0.0, 0.3442], ["H", 0.1667, 0.1667, 0.3442], ["H", 0.3333, 0.5, 0.3442], ["H", 0.5, 0.8333, 0.3442], ["H", 0.5, 0.3333, 0.3442], ["H", 0.6667, 0.6667, 0.3442], ["H", 0.8333, 0.0, 0.3442], ["H", 0.6667, 0.1667, 0.3442], ["H", 0.8333, 0.5, 0.3442], ["H", 0.0, 0.8333, 0.3442], ["H", 0.0, 0.3333, 0.3442], ["Si", 1.0, 0.503, 0.0004], ["Si", 0.166, 0.8326, 0.0013], ["Si", 0.9971, 0.999, 0.999], ["Si", 0.163, 0.335, 0.9973], ["Si", 0.3315, 0.6667, 0.9987], ["Si", 0.3344, 0.1658, 0.9996], ["Si", 0.4969, 0.4961, 0.9985], ["Si", 0.6648, 0.8306, 0.0001], ["Si", 0.5011, 0.9978, 0.0015], ["Si", 0.667, 0.3306, 0.0014], ["Si", 0.8304, 0.6626, 0.9987], ["Si", 0.8349, 0.1662, 0.0016], ["C", 0.1658, 0.6663, 0.0143], ["C", 0.3337, 0.0, 0.0139], ["C", 0.1671, 0.1678, 0.0117], ["C", 0.3316, 0.4992, 0.0123], ["C", 0.4984, 0.8309, 0.0138], ["C", 0.4996, 0.3314, 0.0135], ["C", 0.6644, 0.6632, 0.013], ["C", 0.8324, 0.9987, 0.0144], ["C", 0.6667, 0.1645, 0.0145], ["C", 0.8324, 0.4985, 0.014], ["C", 0.9979, 0.8319, 0.013], ["C", 0.9999, 0.3354, 0.0136], ["Si", 0.1664, 0.6661, 0.0555], ["Si", 0.3333, 0.0002, 0.0556], ["Si", 0.1669, 0.1673, 0.0544], ["Si", 0.3329, 0.4998, 0.0545], ["Si", 0.4995, 0.8324, 0.0553], ["Si", 0.4997, 0.3331, 0.0553], ["Si", 0.6661, 0.6657, 0.0548], ["Si", 0.8332, 0.9995, 0.0555], ["Si", 0.6667, 0.1661, 0.0559], ["Si", 0.8333, 0.5, 0.0555], ["Si", 0.999, 0.8328, 0.0549], ["Si", 0.0005, 0.3341, 0.0553], ["C", 0.1667, 0.5, 0.0692], ["C", 0.3333, 0.8333, 0.0692], ["C", 0.1667, 1.0, 0.0692], ["C", 0.3333, 0.3333, 0.0692], ["C", 0.5, 0.6667, 0.0692], ["C", 0.5, 0.1667, 0.0692], ["C", 0.6667, 0.5, 0.0692], ["C", 0.8333, 0.8333, 0.0692], ["C", 0.6667, 1.0, 0.0692], ["C", 0.8333, 0.3333, 0.0692], ["C", 0.0, 0.6667, 0.0692], ["C", 0.0, 0.1667, 0.0692], ["Si", 0.1667, 0.5, 0.1109], ["Si", 0.3333, 0.8333, 0.1109], ["Si", 0.1667, 1.0, 0.1109], ["Si", 0.3333, 0.3333, 0.1109], ["Si", 0.5, 0.6667, 0.1109], ["Si", 0.5, 0.1667, 0.1109], ["Si", 0.6667, 0.5, 0.1109], ["Si", 0.8333, 0.8333, 0.1109], ["Si", 0.6667, 1.0, 0.1109], ["Si", 0.8333, 0.3333, 0.1109], ["Si", 0.0, 0.6667, 0.1109], ["Si", 0.0, 0.1667, 0.1109], ["C", 0.1667, 0.6667, 0.1248], ["C", 0.3333, 0.0, 0.1248], ["C", 0.1667, 0.1667, 0.1248], ["C", 0.3333, 0.5, 0.1248], ["C", 0.5, 0.8333, 0.1248], ["C", 0.5, 0.3333, 0.1248], ["C", 0.6667, 0.6667, 0.1248], ["C", 0.8333, 0.0, 0.1248], ["C", 0.6667, 0.1667, 0.1248], ["C", 0.8333, 0.5, 0.1248], ["C", 0.0, 0.8333, 0.1248], ["C", 0.0, 0.3333, 0.1248], ["Si", 0.1667, 0.6667, 0.1663], ["Si", 0.3333, 0.0, 0.1663], ["Si", 0.1667, 0.1667, 0.1663], ["Si", 0.3333, 0.5, 0.1663], ["Si", 0.5, 0.8333, 0.1663], ["Si", 0.5, 0.3333, 0.1663], ["Si", 0.6667, 0.6667, 0.1663], ["Si", 0.8333, 0.0, 0.1663], ["Si", 0.6667, 0.1667, 0.1663], ["Si", 0.8333, 0.5, 0.1663], ["Si", 0.0, 0.8333, 0.1663], ["Si", 0.0, 0.3333, 0.1663], ["C", 1.0, 0.5, 0.1801], ["C", 0.1667, 0.8333, 0.1801], ["C", 0.0, 0.0, 0.1801], ["C", 0.1667, 0.3333, 0.1801], ["C", 0.3333, 0.6667, 0.1801], ["C", 0.3333, 0.1667, 0.1801], ["C", 0.5, 0.5, 0.1801], ["C", 0.6667, 0.8333, 0.1801], ["C", 0.5, 1.0, 0.1801], ["C", 0.6667, 0.3333, 0.1801], ["C", 0.8333, 0.6667, 0.1801], ["C", 0.8333, 0.1667, 0.1801], ["Si", 1.0, 0.5, 0.2218], ["Si", 0.1667, 0.8333, 0.2218], ["Si", 0.0, 0.0, 0.2218], ["Si", 0.1667, 0.3333, 0.2218], ["Si", 0.3333, 0.6667, 0.2218], ["Si", 0.3333, 0.1667, 0.2218], ["Si", 0.5, 0.5, 0.2218], ["Si", 0.6667, 0.8333, 0.2218], ["Si", 0.5, 1.0, 0.2218], ["Si", 0.6667, 0.3333, 0.2218], ["Si", 0.8333, 0.6667, 0.2218], ["Si", 0.8333, 0.1667, 0.2218], ["C", 0.1667, 0.6667, 0.2357], ["C", 0.3333, 0.0, 0.2357], ["C", 0.1667, 0.1667, 0.2357], ["C", 0.3333, 0.5, 0.2357], ["C", 0.5, 0.8333, 0.2357], ["C", 0.5, 0.3333, 0.2357], ["C", 0.6667, 0.6667, 0.2357], ["C", 0.8333, 0.0, 0.2357], ["C", 0.6667, 0.1667, 0.2357], ["C", 0.8333, 0.5, 0.2357], ["C", 0.0, 0.8333, 0.2357], ["C", 0.0, 0.3333, 0.2357], ["H", 0.1667, 0.6667, 0.2592], ["H", 0.3333, 0.0, 0.2592], ["H", 0.1667, 0.1667, 0.2592], ["H", 0.3333, 0.5, 0.2592], ["H", 0.5, 0.8333, 0.2592], ["H", 0.5, 0.3333, 0.2592], ["H", 0.6667, 0.6667, 0.2592], ["H", 0.8333, 0.0, 0.2592], ["H", 0.6667, 0.1667, 0.2592], ["H", 0.8333, 0.5, 0.2592], ["H", 0.0, 0.8333, 0.2592], ["H", 0.0, 0.3333, 0.2592], ["O", 0.8631, 0.1687, 0.6406], ["Sn", 0.2886, 0.9496, 0.721], ["O", 0.8795, 0.4497, 0.858], ["Ga", 0.249, 0.6363, 0.7704], ["O", 0.0401, 0.228, 0.9018], ["O", 0.6432, 0.424, 0.9159], ["Ga", 0.8285, 0.9952, 0.6614], ["Ga", 0.4402, 0.1799, 0.8832], ["O", 0.376, 0.1377, 0.8013], ["Ga", 0.8318, 0.0851, 0.7228], ["Ga", 0.3737, 0.9593, 0.7918], ["O", 0.9858, 0.9989, 0.9635], ["Ga", 0.8692, 0.297, 0.8361], ["Ga", 0.3327, 0.6662, 0.6788], ["O", 0.3225, 0.6739, 0.9632], ["O", 0.7603, 0.1237, 0.8568], ["O", 0.8463, 0.3381, 0.9204], ["Ga", 0.697, 0.5496, 0.7712], ["Ga", 0.6743, 0.2687, 0.7185], ["Ga", 0.5188, 0.4341, 0.7192], ["O", 0.3471, 0.1846, 0.6402], ["O", 0.8618, 0.7486, 0.772], ["O", 0.2316, 0.1065, 0.7409], ["Ga", 0.8211, 0.5008, 0.9401], ["O", 0.4678, 0.9049, 0.8187], ["Ga", 0.2266, 0.1415, 0.7804], ["O", 0.5055, 0.0071, 0.9645], ["O", 0.8601, 0.9537, 0.8514], ["O", 0.6738, 0.8335, 0.6391], ["Sn", 0.6792, 0.1571, 0.9382], ["O", 0.0961, 0.4779, 0.7503], ["Ga", 0.2153, 0.286, 0.8826], ["O", 0.8813, 0.9063, 0.9067], ["Ga", 0.0154, 0.7116, 0.7707], ["O", 0.8277, 0.6468, 0.963], ["O", 0.9885, 0.9895, 0.6396], ["O", 0.3443, 0.0291, 0.8592], ["O", 0.3633, 0.8487, 0.6928], ["O", 0.0468, 0.8531, 0.8616], ["O", 0.3569, 0.3195, 0.6962], ["O", 0.2145, 0.6963, 0.8591], ["O", 0.769, 0.2053, 0.7434], ["O", 0.0056, 0.1737, 0.6924], ["O", 0.7353, 0.0259, 0.9164], ["O", 0.0709, 0.3803, 0.8502], ["Ga", 0.1718, 0.1599, 0.7048], ["Ga", 0.8763, 0.9341, 0.7714], ["Ga", 0.8697, 0.0652, 0.8865], ["O", 0.7489, 0.8955, 0.7376], ["Sn", 0.679, 0.9444, 0.8314], ["O", 0.8376, 0.1703, 0.9652], ["Ga", 0.8061, 0.321, 0.7764], ["O", 0.0036, 0.5187, 0.9629], ["Ga", 0.5334, 0.0074, 0.6772], ["O", 0.3515, 0.1603, 0.9621], ["O", 0.1329, 0.525, 0.9124], ["O", 0.5405, 0.7349, 0.8433], ["O", 0.9683, 0.4648, 0.6404], ["O", 0.5082, 0.1429, 0.6983], ["O", 0.3426, 0.6723, 0.6397], ["O", 0.5159, 0.0056, 0.639], ["Ga", 0.34, 0.9898, 0.9436], ["Ga", 0.8195, 0.938, 0.9428], ["O", 0.7519, 0.965, 0.7928], ["O", 0.8455, 0.3853, 0.697], ["Ga", 0.043, 0.9951, 0.8379], ["O", 0.1646, 0.1867, 0.8467], ["O", 0.193, 0.7694, 0.7903], ["O", 0.5674, 0.3242, 0.8583], ["O", 0.7103, 0.0292, 0.6894], ["Ga", 0.7399, 0.4666, 0.88], ["O", 0.5869, 0.4808, 0.8077], ["Ga", 0.6469, 0.6739, 0.6656], ["O", 0.2175, 0.3084, 0.788], ["Ga", 0.2178, 0.8596, 0.8753], ["O", 0.1704, 0.3428, 0.6398], ["O", 0.4955, 0.1213, 0.9165], ["O", 0.8282, 0.6586, 0.6392], ["Ga", 0.0312, 0.3412, 0.6628], ["O", 0.1526, 0.8307, 0.6396], ["O", 0.4862, 0.4758, 0.9629], ["Ga", 0.564, 0.7432, 0.7325], ["O", 0.1151, 0.7374, 0.7347], ["O", 0.1834, 0.8374, 0.965], ["O", 0.8609, 0.5161, 0.7729], ["O", 0.4053, 0.7304, 0.7485], ["O", 0.1466, 0.3395, 0.9616], ["Ga", 0.5443, 0.29, 0.8182], ["O", 0.6622, 0.8313, 0.9645], ["Ga", 0.3574, 0.7156, 0.8337], ["Ga", 0.0319, 0.5571, 0.7116], ["O", 0.9112, 0.6183, 0.9034], ["O", 0.7221, 0.6235, 0.8648], ["O", 0.9611, 0.6488, 0.6862], ["O", 0.8249, 0.8317, 0.6823], ["O", 0.6604, 0.3492, 0.6409], ["O", 0.6725, 0.3242, 0.9646], ["O", 0.5066, 0.6768, 0.6928], ["O", 0.9451, 0.3034, 0.7978], ["Ga", 0.2136, 0.3806, 0.826], ["O", 0.2499, 0.8411, 0.9143], ["O", 0.2782, 0.5685, 0.8067], ["O", 0.6126, 0.3657, 0.744], ["O", 0.1579, 0.9834, 0.6924], ["O", 0.4222, 0.001, 0.7539], ["O", 0.572, 0.5808, 0.7463], ["Ga", 0.0218, 0.3467, 0.935], ["O", 0.3458, 0.2617, 0.9045], ["O", 0.5114, 0.5143, 0.6392], ["O", 0.0555, 0.9918, 0.7969], ["O", 0.6916, 0.256, 0.8093], ["O", 0.3598, 0.4505, 0.8553], ["O", 0.6354, 0.4931, 0.685], ["Ga", 0.0643, 0.5198, 0.8753], ["Ga", 0.4799, 0.3433, 0.6597], ["Ga", 0.8235, 0.4899, 0.6633], ["O", 0.9843, 0.1267, 0.7505], ["Ga", 0.8846, 0.7633, 0.8868], ["O", 0.1498, 0.511, 0.6891], ["Ga", 0.4723, 0.3368, 0.9388], ["Ga", 0.5546, 0.5642, 0.8442], ["Sn", 0.0031, 0.8316, 0.665], ["Ga", 0.0636, 0.306, 0.7677], ["Ga", 0.1808, 0.6752, 0.9413]]}, "definitions": "The barrier for holes is the channel's valence edge less the insulator's, and that for electrons is the insulator's conduction edge less the channel's. By our own rule, the glass's valence edge passes over one filled level for every 20 anions, which in oxides usually puts it 0.2 to 0.7 eV under the highest, and with nitrogen can put it further. Its conduction edge passes over up to as many empty levels that are spread over fewer than ten atoms.", "run_times": ["r²SCAN and HSE06 on the channel's crystal (8 atoms): 8 s on 16 vCPUs (Intel Xeon).", "melt, quench and vibrations of the glass with PET-MAD, 6 runs (125 atoms): 1,411 to 2,891 s each on 4 vCPUs (AMD EPYC, Intel Xeon).", "r²SCAN relaxation of the glass in the DFT code, 6 runs (125 atoms): 175 to 700 s each on 16 vCPUs (Intel Xeon).", "levels of the glass in the DFT code, once with HSE06 and twice with dielectric-dependent PBE0, 6 runs (125 atoms): 685 to 1,066 s each on 16 vCPUs (Intel Xeon).", "melt and quench of the insulator on the channel with PET-MAD, 10 runs (292 atoms): 824 to 1,701 s each on 16 vCPUs (AMD EPYC, Intel Xeon).", "r²SCAN relaxation of the stack in the DFT code, 10 runs (388 atoms): 223 to 685 s each on 16 vCPUs (Intel Xeon)."]}